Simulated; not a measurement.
{"formula": "FeCo4Ga", "space_group": "C2/m", "property": "plasma frequency and Fermi velocity", "method": {"name": "r²SCAN", "program": "The DFT code and BoltzTraP2 26.3.1", "known_error": "In our tests on 28 metals, its plasma frequencies missed the measured ones by 13% in the median and were mostly too high, most of all in the magnets Fe and FeSn, at 1.7 and 2.6 times the measured."}, "notes": ["BoltzTraP2 interpolated the bands from 2378 irreducible k-points. The sums over the Fermi surface are at 300 K, without spin–orbit coupling. The plasma frequency is Drude's, unscreened. All electrons are taken to have one mean free path λ, which isn't calculated. Correlations that make electrons heavier are left out.", "These are the figures of the magnetic order that is given, and can change much with that order.", "The remaining notes are on the crystal's structure and ground state.", "r²SCAN puts the magnetic metals Cr, Fe and Co too low in energy beside many of their compounds, so one that has been made can seem unstable, most of all where that element is among its competing phases.", "r²SCAN can give a metal moments that are too large, or that the real one lacks, and can choose the wrong order."], "structure": {"cell": {"a": 8.962, "b": 2.889, "c": 5.592, "beta": 107.95}, "sites": [["Fe", "2a", 0, 0, 0], ["Co", "4i", 0.3296, 0, 0.1577], ["Co", "4i", 0.3293, 0, 0.6694], ["Ga", "2c", 0, 0, 0.5]], "relaxed_in": "r²SCAN", "starting_structure": "a calculated one from the Alexandria database"}, "values": {"plasma_frequency_eV": 5.87, "rms_fermi_velocity_1e5_m_per_s": 4.67, "resistivity_times_mean_free_path_1e-16_ohm_m2": 9.95, "lowest_plasma_frequency_eV": 5.69, "highest_plasma_frequency_eV": 6.01, "resistivity_times_mean_free_path_along_best_axis_1e-16_ohm_m2": 8.45, "resistivity_times_mean_free_path_along_worst_axis_1e-16_ohm_m2": 12.7, "spin_polarisation_of_current_percent": 81}, "ground_state": {"method": "r²SCAN", "program": "dft", "energy_above_hull_meV_per_atom": 55, "magnetic_order": "ferromagnetic"}, "notes_on_the_results": {"notes": ["The plasma frequency is 6.01 eV at 21° from c, 5.92 along b and 5.69 at 2° from [101], with a root mean square of 5.87.", "The resistivity times λ is 8.45 × 10⁻¹⁶ Ω m² along b, 9.57 at 7° from c and 12.7 at 7° from the normal to the bc plane, with a harmonic mean of 9.95.", "The mean plasma frequency is 5.58 eV for the majority spin and 1.82 eV for the minority spin, which add in squares. In these sums the two spins have 0.14 and 0.55 states per eV and atom, with root-mean-square velocities of 9.73 and 1.63 × 10⁵ m/s. With one relaxation time, the current's spin polarisation is 81%, in favour of the majority spin."]}, "run_times": {"this_property": ["r²SCAN single point with band energies, 9 runs (6 atoms, 1,600 k-points, spin-polarised): from 20 s (bands at 320 k-points) to 32 s (bands at 426 k-points) on 16 vCPUs (AMD EPYC), summing to 3.7 min.", "BoltzTraP2, band interpolation and Boltzmann transport, 3 runs (6 atoms, 11 bands): from 30 s (314 irreducible k-points) to 42 s (2,378 irreducible k-points) on 4 vCPUs, summing to 1.8 min.", "Together these used 66 vCPU-minutes."]}}